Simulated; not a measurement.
{"formula": "CaCoGe2", "space_group": "Cmcm", "property": "orbital make-up of the electronic states", "method": {"name": "r²SCAN, with Löwdin's projections of the states", "program": "our DFT code", "known_error": "In our tests on 61 crystals, our DFT code and VASP agreed within 0.05 eV on a centre and 1 point on a share nine times in ten, but another choice of orbitals often changes a share by 10 to 60% of itself, and typically moves a centre by 0.1 eV, or by 0.3 for an early metal's d and 0.7 for a metal's p."}, "notes": ["Our DFT code projects the states on free atoms' orbitals, made orthogonal by Löwdin's method, and our own script averages over energy, so counts and shares are approximate.", "A shell's centre is the mean energy of the middle 80% of its filled states, over all its element's atoms, and its marks are the means around their 10% and 90% points. Its count includes its share of the bonds, so a formally empty shell has one too.", "Energies are from the Fermi level, and states are counted down to −12 eV, or −17 for Ge 4s and Ge 4p. A shell may have gaps between its marks, so its centre is a mean and needn't be a level. Weight in a distant band can pull a mark far out, and the centre too.", "Densities of states are of both spins, and are converged to about 5%, except beside narrow peaks and in dips. Those at the Fermi level are averaged over about 0.1 eV, so beside a steep edge they take in its tail.", "The rest of the states lies in shells that aren't named, such as most elements' outer s, or in no orbital, as between the atoms. Most metals' empty p shells aren't projected on, so their neighbours' counts and shares take in part of that weight.", "The empty d shell of Ca is projected on for the shares, and not for the counts.", "The d shell of Ca is wide enough to take in part of the neighbours' states, so its weight at the Fermi level can be too high.", "The remaining notes are on the crystal's structure and ground state.", "r²SCAN puts the magnetic metals Cr, Fe and Co too low in energy beside many of their compounds, so one that has been made can seem unstable, most of all where that element is among its competing phases."], "caution": "The crystal's structure or ground state is in some doubt; see the notes after the results.", "structure": {"cell": {"a": 3.893, "b": 10.792, "c": 6.68}, "sites": [["Ca", "4c", 0, 0.0592, 0.25], ["Co", "4c", 0, 0.7867, 0.25], ["Ge", "8f", 0, 0.3381, 0.0524]], "relaxed_in": "r²SCAN", "starting_structure": "a guess, made by putting other elements into a known structure and scaling its cell"}, "values": {"filled_shells": {"Co 3d": {"electrons_per_atom": 8.1, "centre_eV": -1.59, "lower_mark_eV": -3.4, "upper_mark_eV": -0.6}, "Ge 4s": {"electrons_per_atom": 1.5, "centre_eV": -8.73, "lower_mark_eV": -11.4, "upper_mark_eV": -3.6}, "Ge 4p": {"electrons_per_atom": 3.1, "centre_eV": -3.32, "lower_mark_eV": -7.4, "upper_mark_eV": -0.8}}, "states_at_the_fermi_level_per_eV_per_atom": 0.49, "mean_states_per_eV_per_atom_in_ranges_from_the_fermi_level": {"−1.5 to 0 eV": 0.95, "−0.3 to 0 eV": 0.52, "0 to 0.3 eV": 0.44, "0 to 1.5 eV": 0.36}, "shares_at_the_fermi_level_percent": {"Co 3d": 49, "Ge 4p": 28, "Ca 3d": 13, "Ge 4s": 5, "the rest": 5}, "states_at_the_fermi_level_per_eV_per_atom_of_its_element": {"Ca 3d": 0.25, "Co 3d": 0.96, "Ge 4s": 0.049, "Ge 4p": 0.28}}, "ground_state": {"method": "r²SCAN", "program": "our DFT code", "energy_above_hull_meV_per_atom": 73, "magnetic_order": "none"}, "notes_on_the_results": {"notes": ["Within 1.5 eV of the Fermi level the density of states, per eV and atom and averaged over about 0.1 eV, is highest (1.71) at −1.30 eV. It stays above half of that from −2.08 to −0.83 eV, which reaches beyond those 1.5 eV. Within 1.5 eV of the Fermi level it is lowest (0.30) at the upper end of that range.", "The remaining notes are on the crystal's structure and ground state.", "Another structure of this formula, one built by analogy with a form of CaNiGe₂, in space group Cmcm too but with its atoms arranged differently, lies 29 meV per atom below the crystal."]}, "run_times": {"this_property": ["Our DFT code, r²SCAN single point with density of states, 2 runs (8 atoms, 600 k-points, 3,240-point k-mesh for the density of states): 28 to 31 s each on 16 vCPUs (AMD EPYC).", "Of these, the runs added for the analysis of the shells (methods run: r²SCAN) used 8.3 vCPU-minutes.", "Of these, the runs added for the analysis of the Fermi level (methods run: r²SCAN) used 7.5 vCPU-minutes.", "A calculation may also rest on runs that weren't added for it."]}}